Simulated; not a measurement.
{"formula": "CdS", "space_group": "P6_3mc", "property": "point defect", "of": {"defect": "interstitial Cd"}, "method": {"name": "HSE06 supercell at one k-point, with the atoms held where r²SCAN+rVV10 left them after a search in PBEsol, and corrected for its size", "program": "VASP 6.6.1, with our DFT code for the band gap and the permittivities, and pydefect 0.10.1 for the correction"}, "notes": ["Charges from +2 to 0 were calculated, in a supercell of 84 atoms whose images lie 11.0 Å apart. There, at one mean-value k-point, away from Γ, VASP relaxed nine defect structures with PBEsol, and then, with r²SCAN+rVV10, the best at each charge that the defect held. A relaxation stops, often at its first step in the second functional, once it is predicted to gain under 4 meV more in the first or 8 meV in the second, and that gain is counted. One that runs out of steps may have up to 50 meV left. The size correction (after Kumagai and Oba) uses a static permittivity of 8.8 to 8.9 by axis.", "Only its likeliest places were calculated, so a lower one may have been missed. Only the nearest neighbours are listed, so longer bonds may be left out.", "The remaining notes are on the crystal's structure and ground state.", "A crystal with this formula and space group has been made, but this one began from another, predicted structure, and needn't have the same arrangement of atoms.", "The gap in r²SCAN+rVV10 is typically 20 to 30% too narrow, by our tests."], "caution": "Some of these results are doubtful; see the notes after them.", "structure": {"cell": {"a": 4.139, "c": 20.245}, "sites": [["Cd", "2a", 0, 0, 0], ["Cd", "2b", "1/3", "2/3", 0.1665], ["Cd", "2b", "1/3", "2/3", 0.8332], ["S", "2a", 0, 0, 0.1252], ["S", "2b", "1/3", "2/3", 0.2917], ["S", "2b", "1/3", "2/3", 0.9584]], "relaxed_in": "r²SCAN+rVV10", "starting_structure": "a calculated one from the Alexandria database"}, "values": {"host_band_gap_eV": 2.17, "stable_charges": null, "transition_levels": [{"charges": "+2/0", "above_valence_band_eV": null, "below_conduction_band_eV": null}]}, "ground_state": {"method": "r²SCAN+rVV10", "program": "our DFT code", "energy_above_hull_meV_per_atom": 0, "magnetic_order": "none"}, "notes_on_the_results": {"notes": ["VASP then ran HSE06 on two of the defect's structures and on the perfect cell, with the atoms held. Those are the states that were stable in r²SCAN or might become so, and the hybrid hasn't tested any other charge. The valence-band top is the perfect cell's highest level, moved by r²SCAN's step from its k-point to the true top, and the gap of 2.2 eV is HSE06's by our DFT code.", "As the Fermi level rises through the gap, the defect's charge seems to go from +2 to 0. (+2/0) isn't settled: at a charge of +1, the search for a trapped electron found only one that has at most a quarter of its orbital on any one atom, and whose depth this method can't give. Whatever that state's energy, the charges +2 and 0 cross 2.04 eV above the valence-band top and 0.13 eV below the conduction-band bottom. The charge of 0 may not be stable at all, since the state at a charge of +1 may lie lower. No negative state was found to be stable in the gap.", "Counting from the valence-band top, the study from r²SCAN+rVV10's energies, in the same gap, has (+2/0) unsettled at 1.88 eV. Not all of that study's levels are settled.", "At a charge of +2, it has 4 S at 2.54 Å. At a charge of 0, it has 6 S at 2.79 to 3.35 Å and 6 Cd at 2.86 to 3.13 Å.", "No run was made at a negative charge, since the search stops where PBEsol shows no level of the defect's own for more electrons, so such a state isn't ruled out."], "on_the_method": {"known_error": "This sort of defect wasn't checked systematically, but donors' levels deeper than 0.1 eV were 0.3 eV from measured ones on average, and anion vacancies' 0.5 eV."}}, "run_times": {"this_property": ["Our DFT code, r²SCAN single point, 2 runs (12 atoms): 14 s (72 k-points) and 17 s (162 k-points) on 4 vCPUs (Intel Xeon).", "Our DFT code, r²SCAN single point with band energies, 2 runs (12 atoms, 72 k-points): 14 s (bands at 3 k-points) and 25 s (bands at 32 k-points) on 4 vCPUs (Intel Xeon).", "Our DFT code, HSE06 single point (12 atoms, 72 k-points): 48 s on 16 vCPUs (AMD EPYC).", "Our DFT code, r²SCAN single point with band energies (12 atoms, 98 k-points, bands at 4 k-points): 17 s on 4 vCPUs (AMD EPYC).", "Our DFT code, r²SCAN DFPT Γ-point phonons, permittivity and Born charges with their ground state (12 atoms, 98 k-points, 200-point k-mesh for the density and further k-points of its own for the field's response): 59 s on 16 vCPUs (AMD EPYC).", "pydefect, finite-size charge corrections, 14 runs: 2 to 5 s each on 4 vCPUs, summing to 41 s.", "Its runs, timed or not, include those on the perfect crystal, and the semilocal search for the defect's structures."]}}